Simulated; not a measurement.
{"formula": "ZrF4", "space_group": "P2_1/c", "property": "point defect", "of": {"defect": "interstitial H"}, "method": {"name": "HSE06 supercell at one k-point, with the atoms held where r²SCAN left them after a search in PBEsol, and corrected for its size", "program": "VASP 6.6.1, with our DFT code for the band gap and the permittivities, and pydefect 0.10.1 for the correction", "known_error": "This sort of defect wasn't checked systematically, but donors' levels deeper than 0.1 eV were 0.3 eV from measured ones on average, and anion vacancies' 0.5 eV."}, "notes": ["Charges from +1 to −1 were calculated, in a supercell of 80 atoms whose images lie 10.1 Å apart. There, at one mean-value k-point, away from Γ, VASP relaxed twelve defect structures with PBEsol, and then, with r²SCAN, the best at each charge that the defect held. A relaxation stops, often at its first step in the second functional, once it is predicted to gain under 4 meV more in the first or 8 meV in the second, and that gain is counted. One that runs out of steps may have up to 50 meV left. The size correction (after Kumagai and Oba) uses a static permittivity of 8.7 to 12.4 by axis.", "Only its likeliest places were calculated, so a lower one may have been missed. Only the nearest neighbours are listed, so longer bonds may be left out.", "The remaining notes are on the crystal's structure and ground state.", "The measured crystal that matches it was made under high pressure, and may be only metastable at normal pressure.", "The gap of a halide in r²SCAN is typically 25 to 35% too narrow, by our tests."], "caution": "Some of these results are doubtful; see the notes after them.", "values": {"host_band_gap_eV": 7.84, "stable_charges": null, "transition_levels": [{"charges": "+1/-1", "above_valence_band_eV": null, "below_conduction_band_eV": null}]}, "structure": {"cell": {"a": 5.589, "b": 5.602, "c": 7.98, "beta": 105.91}, "sites": [["Zr", "4e", 0.2117, 0.1666, 0.1698], ["F", "4e", 0.0053, 0.0399, 0.7086], ["F", "4e", 0.1414, 0.6578, 0.5213], ["F", "4e", 0.3131, 0.2405, 0.4522], ["F", "4e", 0.4827, 0.0423, 0.7348]], "relaxed_in": "r²SCAN", "starting_structure": "a measured one from the Crystallography Open Database"}, "ground_state": {"method": "r²SCAN", "program": "our DFT code", "energy_above_hull_meV_per_atom": 0, "magnetic_order": "none"}, "notes_on_the_results": {"notes": ["VASP then ran HSE06 on three of the defect's structures and on the perfect cell, with the atoms held. Those are the states that were stable in r²SCAN or might become so, and the hybrid hasn't tested any other charge. The valence-band top is the perfect cell's highest level, moved by r²SCAN's step from its k-point to the true top, and the gap of 7.8 eV is HSE06's by our DFT code.", "As the Fermi level rises through the gap, the defect's charge seems to go from +1 to −1. (+1/−1) isn't settled: at a charge of 0, the study in r²SCAN, with self-interaction taken out, traps its electron, and the hybrid binds it less than that study does, and by under 0.6 eV if at all, on a structure from that study. Whatever that state's energy, the charges +1 and −1 cross 6.62 eV above the valence-band top and 1.23 eV below the conduction-band bottom, so the donor level is at least that deep. The charge of −1 may not be stable at all, since the state at a charge of 0 may lie lower.", "Counting from the valence-band top, the study from r²SCAN's energies, in the same gap, has (+1/0) at 6.39 eV; (0/−1) at 6.52 eV. That study's energy at a charge of 0 isn't plain r²SCAN's, whose self-interaction tends to spread a carrier. The trapped electron's energy is taken from its orbital, as calculated in the same structure without that carrier.", "At a charge of +1, it has 1 F at 1.06 Å. At a charge of −1, it has 2 Zr at 1.91 to 2.06 Å and 4 F at 2.04 to 2.28 Å, and one F atom has moved 0.9 Å away from it.", "With self-interaction taken out, the study in r²SCAN traps an electron 1.45 eV from the conduction-band bottom, at a charge of 0. Methods can differ by half an eV or more on such a carrier, even on one structure.", "These further numbers aren't settled. A state at a charge of 0 isn't counted, since a carrier is bound less than in r²SCAN with its self-interaction taken out. If it is counted, then by HSE06's own states, at +1, 0 and −1, the metastable (+1/0) lies 0.49 eV below the conduction-band bottom.", "HSE06 often makes so wide a gap too narrow, by a few tenths of an eV or, in the widest, by over 2 eV, so levels may lie further from one edge or both than is given, and one just inside the true gap may be missed."]}, "run_times": {"this_property": ["Our DFT code, r²SCAN single point (20 atoms, 40 k-points): 8 s on 4 vCPUs (AMD EPYC).", "Our DFT code, HSE06 single point with band energies (20 atoms, 24 k-points, bands at 4 k-points): 82 s on 16 vCPUs (AMD EPYC).", "Our DFT code, r²SCAN single point with band energies (20 atoms, 90 k-points, bands at 4 k-points): 16 s on 4 vCPUs (AMD EPYC).", "Our DFT code, r²SCAN DFPT Γ-point phonons, permittivity and Born charges with their ground state (20 atoms, 40 k-points, further k-points of its own for the field's response): 41 s on 16 vCPUs (AMD EPYC).", "pydefect, finite-size charge corrections, 22 runs: 2 to 4 s each on 4 vCPUs (AMD EPYC), summing to 55 s.", "Its runs, timed or not, include those on the perfect crystal, and the semilocal search for the defect's structures."]}}